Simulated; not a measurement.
{"formula": "Y2Rh2In3", "space_group": "C2/m", "property": "plasma frequency and Fermi velocity", "method": {"name": "r²SCAN", "program": "The DFT code and BoltzTraP2 26.3.1", "known_error": "In our tests on 28 metals, its plasma frequencies missed the measured ones by 13% in the median and were mostly too high, most of all in the magnets Fe and FeSn, at 1.7 and 2.6 times the measured."}, "notes": ["BoltzTraP2 interpolated the bands from 1016 irreducible k-points. The sums over the Fermi surface are at 300 K, without spin–orbit coupling. The plasma frequency is Drude's, unscreened. All electrons are taken to have one mean free path λ, which isn't calculated. Correlations that make electrons heavier are left out."], "values": {"plasma_frequency_eV": 3.87, "rms_fermi_velocity_1e5_m_per_s": 5.23, "resistivity_times_mean_free_path_1e-16_ohm_m2": 18.4, "lowest_plasma_frequency_eV": 3.38, "highest_plasma_frequency_eV": 4.17, "resistivity_times_mean_free_path_along_best_axis_1e-16_ohm_m2": 15.4, "resistivity_times_mean_free_path_along_worst_axis_1e-16_ohm_m2": 22.9}, "structure": {"cell": {"a": 10.06, "b": 4.388, "c": 7.36, "beta": 111.71}, "sites": [["Y", "4i", 0.3524, 0, 0.2108], ["Rh", "4i", 0.3581, 0, 0.8064], ["In", "2a", 0, 0, 0], ["In", "4i", 0.1327, 0, 0.449]], "relaxed_in": "r²SCAN", "starting_structure": "a calculated one from the Alexandria database"}, "ground_state": {"method": "r²SCAN", "program": "dft", "energy_above_hull_meV_per_atom": 24, "magnetic_order": "none"}, "notes_on_the_results": {"notes": ["The plasma frequency is 4.17 eV at 3° from c, 4.01 along b and 3.38 at 3° from the normal to the bc plane, with a root mean square of 3.87. On their own k-mesh, these sums have 0.45 states per eV and atom at the Fermi level.", "The resistivity times λ is 15.4 × 10⁻¹⁶ Ω m² at 5° from c, 18.3 along b and 22.9 at 5° from the normal to the bc plane, with a harmonic mean of 18.4."]}, "run_times": {"this_property": ["r²SCAN single point with band energies, 5 runs (7 atoms, 288 k-points): from 10 s (bands at 396 k-points) to 16 s (bands at 1,016 k-points) on 16 vCPUs (AMD EPYC), summing to 60 s.", "BoltzTraP2, band interpolation and Boltzmann transport, 3 runs (7 atoms, 5 bands): from 6 s (137 irreducible k-points) to 9 s (1,016 irreducible k-points) on 4 vCPUs (AMD EPYC), summing to 24 s.", "Together these used 18 vCPU-minutes."]}}